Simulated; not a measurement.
{"formula": "Ba2RhTeO6", "space_group": "R-3m", "property": "band gap", "method": {"name": "HSE06, without phonons or spin–orbit coupling, but for the values that name the coupling", "program": "dft", "known_error": "In our tests on 13 compounds of Ru, Rh or Os without moments, to which it gave under 2.3 eV, HSE06's gap was always wider than the measured one, by 0.35 eV on average."}, "notes": ["HSE06's band edges were sought on its k-mesh, at points where the ground state's bands lie at or near their edges, and where its own levels pointed to a narrower gap. So a place that symmetry doesn't fix is usually taken from those bands, and is only rough.", "The change that spin–orbit coupling makes to the gap is from HSE06 made self-consistent with it.", "Coordinates of k are in the reciprocal axes of the conventional cell."], "values": {"band_gap_eV": 1.47, "gap_type": "indirect", "valence_top_at": "zone-boundary point k = (0, 0, 1.5)", "conduction_bottom_at": "zone-boundary point k = (0, 0.5, 1)", "least_direct_gap_eV": 1.77, "least_direct_gap_at": "near k = (0, 0, 0.83)", "band_gap_with_spin_orbit_eV": 1.47, "least_direct_gap_with_spin_orbit_eV": 1.71}, "structure": {"cell": {"a": 5.84, "c": 30.12}, "sites": [["Ba", "6c", 0, 0, 0.1207], ["Ba", "6c", 0, 0, 0.2915], ["Rh", "6c", 0, 0, 0.411], ["Te", "3a", 0, 0, 0], ["Te", "3b", 0, 0, 0.5], ["O", "18h", 0.152, 0.848, 0.4604], ["O", "18h", 0.1667, 0.8333, 0.0398]], "relaxed_in": "r²SCAN", "starting_structure": "a calculated one from the Alexandria database"}, "ground_state": {"method": "r²SCAN", "program": "dft", "energy_above_hull_meV_per_atom": 87, "band_gap_eV": 0.84, "band_gap_with_spin_orbit_eV": 0.84, "magnetic_order": "none"}, "run_times": {"this_property": ["HSE06 single point with band energies, 2 runs (20 atoms): 18 s (16 k-points, bands at 2 k-points) and 33 s (50 k-points, bands at 3 k-points) on 16 vCPUs (AMD EPYC).", "HSE06+SOC single point with band energies (20 atoms, 16 k-points, bands at 2 k-points): 64 s on 32 vCPUs (AMD EPYC).", "Together these used 48 vCPU-minutes."]}}